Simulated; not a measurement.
{"formula": "MgZn7Se8", "space_group": "F-43m", "property": "a dopant's or impurity's charge states, levels and formation energy", "of": {"defect": "interstitial F"}, "series": ["Guests between the atoms in MgZn7Se8 (F-43m)", "F between the atoms in different crystals"], "results": {"r²SCAN": {"method": {"name": "r²SCAN supercell at one k-point, searched from several starting structures in PBEsol, corrected for its size, and set against HSE06's band edges, with the energies of the states that are stable or nearly so from a larger supercell of 128 atoms", "program": "VASP 6.6.1 for the supercells and the alignment of the band edges, and our DFT code for the host's permittivities, gap in HSE06 and competing phases, with our own scripts for the search, the relaxations and the size correction", "known_error": "As it's run here, against 10 measured levels of interstitials (all in Si or Ge), this method was 0.08 eV off on average, or 7% of the gap (18% at worst), where guessing mid-gap is 27% off. Any that it didn't find in the gap (2) count as at its edge. That passed our mark. The tests of the method as it's run here weren't blind: the calculation, and our rules for which values count, were refined after results on those cases had been seen, though nothing was fitted to them. Formation energies were checked only for 8 interstitial 3d metals in Si, and were 0.43 eV (16%) from measured ones on average, and mostly too low.", "formation_energies": "They are VASP's, all raised by 0.07 eV, which is our DFT code's difference from it on single points at a charge of −1, each with its own elements. That is because VASP's PAW files here are lighter."}, "values": {"host_band_gap_in_HSE06_eV": 2.5, "stable_charges": [1, -1], "transition_levels": [{"charges": "+1/-1", "above_valence_band_eV": 0.48, "below_conduction_band_eV": 2.01}], "formation_energy_with_fermi_level_at_valence_band_top_eV": {"+1": 2.03, "-1": 3.0}, "formation_energy_with_fermi_level_in_mid_gap_eV": 1.76, "growth_for_these_energies": {"favours_the_defect": "most", "chemical_potentials_from_elements_at_0_K_eV": {"F": -4.31}, "in_equilibrium_with": ["the phases into which the crystal would decompose, in its place", "solid MgSe₂ from the Materials Project", "solid MgSe from the Materials Project", "solid MgF₂ from the Materials Project"]}}, "bader_charges": {"method": "Bader's partition of r²SCAN's density in our DFT code, on VASP's structures and spins, in units of e. They are usually much smaller than formal charges.", "by_the_cell's_charge": {"+1": {"guest": -0.84, "nearest_neighbours": [{"element": "Mg", "count": 1, "mean_charge": 1.69, "in_the_perfect_crystal": 1.64}, {"element": "Zn", "count": 1, "mean_charge": 0.98, "in_the_perfect_crystal": 0.84}]}, "−1": {"guest": -0.89, "nearest_neighbours": [{"element": "Mg", "count": 1, "mean_charge": 1.68, "in_the_perfect_crystal": 1.64}, {"element": "Zn", "count": 3, "mean_charge": 0.92, "in_the_perfect_crystal": 0.84}]}}}, "second_code": {"method": "Our DFT code repeated the stable states in r²SCAN as single points on VASP's structures and spins, with its own PAW files and its own energies of the elements. It then searched each for a lower electronic state, with the spin free and the atoms held. The structures, the band edges, any change in a larger supercell and any hydrogen-like estimate are taken from the first calculation, so those aren't checked.", "levels_above_valence_band": {"(+1/−1)": {"VASP_eV": 0.48, "dft_eV": 0.5, "difference_as_percent_of_the_gap": 0.5}}, "formation_energy_from_the_elements_in_mid_gap": {"VASP_eV": -2.62, "dft_eV": -2.55, "difference_as_percent": 2.7}, "search_by_charge": {"+1": "It found no state more than 0.05 eV lower.", "−1": "It found no state more than 0.05 eV lower."}}}, "HSE06": {"method": {"name": "HSE06 supercell at one k-point, with the atoms relaxed from where r²SCAN left them after a search in PBEsol, and corrected for its size, with r²SCAN's changes of energy in a larger supercell of 128 atoms", "program": "Our DFT code, after the semilocal runs in VASP 6.6.1, with our own scripts for the search, the relaxations and the size correction", "known_error": "As it's run here, against 9 measured levels of interstitials (all in Si or Ge), this method was 0.13 eV off on average, or 12% of the gap (28% at worst), where guessing mid-gap is 26% off. Any that it didn't find in the gap (2) count as at its edge. That missed our pass mark, since it lacked over a fifth of the levels. It gave no value for 1 more. The tests of the method as it's run here weren't blind: the calculation, and our rules for which values count, were refined after results on those cases had been seen, though nothing was fitted to them."}, "values": {"host_band_gap_eV": 2.5, "stable_charges": [1, -1], "transition_levels": [{"charges": "+1/-1", "above_valence_band_eV": 0.59, "below_conduction_band_eV": 1.9}]}}, "DD-RSH-CAM": {"method": {"name": "DD-RSH-CAM supercell at one k-point, with the atoms relaxed from where r²SCAN left them after a search in PBEsol, and corrected for its size, with r²SCAN's changes of energy in a larger supercell of 128 atoms", "program": "Our DFT code, after the semilocal runs in VASP 6.6.1, with our own scripts for the search, the relaxations and the size correction", "known_error": "As it's run here, against 9 measured levels of interstitials (all in Si or Ge), this method was 0.23 eV off on average, or 20% of the gap (54% at worst), and mostly too high, where guessing mid-gap is 26% off. Any that it didn't find in the gap (2) count as at its edge. That missed our pass mark, since it lacked over a fifth of the levels. It gave no value for 1 more. The tests of the method as it's run here weren't blind: the calculation, and our rules for which values count, were refined after results on those cases had been seen, though nothing was fitted to them."}, "values": {"host_band_gap_eV": 3.2, "stable_charges": [1, -1], "transition_levels": [{"charges": "+1/-1", "above_valence_band_eV": 0.86, "below_conduction_band_eV": 2.34}]}}}, "agreement": "The functionals r²SCAN, HSE06 and DD-RSH-CAM agree that this defect can turn positive (a donor level) or negative (an acceptor level), and that it is stable at a charge of +1 and −1. A level counts here however deep it is, and needn't dope the crystal. The one level that can be compared is (+1/−1): r²SCAN, HSE06 and DD-RSH-CAM put it 19%, 24% and 27% of the way up their gaps, and differ by 8% of the gap. These results aren't independent: the hybrids start from r²SCAN's structures and spins, or from each other's, and try no other charge, and r²SCAN takes HSE06's band edges.", "formation_energy_from_the_elements_in_mid_gap": {"about": "The guest comes from its element at 0 K, and any atom that it replaces returns to its own, so no compound limits their chemical potentials. The Fermi level is in the middle of HSE06's gap, and each method has its own lowest charge there. The elements have r²SCAN's structures and magnetic orders in each method, but for weak moments and moves worth under 0.05 eV, and any change that r²SCAN found in a larger supercell is added in each. Unless it's noted otherwise, the r²SCAN and rev-vdW-DF2 values are VASP's, shifted by our DFT code's difference from it on single points in r²SCAN. The HSE06 value comes from the same code and supercells as its levels, with no dispersion forces. The rev-vdW-DF2 value comes from single points in VASP on r²SCAN's structures and spins, at each charge within 0.5 eV of the lowest in r²SCAN. HSE06's and rev-vdW-DF2's formation energies haven't been checked against measurements.", "r²SCAN": {"program": "VASP, shifted towards our DFT code", "charge": -1, "energy_eV": -2.55}, "HSE06": {"program": "our DFT code", "charge": -1, "energy_eV": -2.23, "by_charge_with_fermi_level_at_valence_band_top_eV": {"+1": -2.17, "−1": -0.98}}, "rev-vdW-DF2": {"program": "VASP, shifted towards our DFT code", "charge": -1, "energy_eV": -2.39}, "agreement": {"on_the_sign": "they agree", "spread_eV": 0.32, "spread_as_percent_of_the_mean_size": 13}}, "explaining_quantities": {"about": "These are for the first supercell, and the charges that came out stable, except those whose energy is only an estimate. Each functional relaxes from the last one's structure, and stops once it's predicted to gain under 8 meV more (16 in r²SCAN, after its first step), so distances may be a few hundredths of an Å off its own minimum, or still the last one's. One k-point can split bonds that should be equal, by as much as 6% for a soft centre in a narrow gap, and so a splitting of that size doesn't show a real distortion. A guest's move off its site may be false too. Orbitals are Kohn–Sham ones at the supercell's one k-point, which misses the band edges, and count from that functional's own valence-band top with no correction for the cell's charge, so they aren't transition levels. The nearest atoms needn't all be bonded.", "host_band_edges_on_r²SCAN's_structure_with_the_mean_potentials_aligned": {"r²SCAN": {"valence_band_top_eV": 0.0, "conduction_band_bottom_eV": 1.95}, "HSE06": {"valence_band_top_eV": -0.34, "conduction_band_bottom_eV": 2.15}}, "host_static_permittivity_in_r²SCAN_principal_values": [9.2, 9.2, 9.2], "r²SCAN": {"moments_and_shares": "within VASP's atomic spheres", "by_charge": {"+1": {"nearest_atoms_Å": {"Mg": [1.94], "Zn": [1.99], "Se": [2.53, 3.19]}, "largest_move_of_a_host_atom_Å": 1.39, "the_cell's_moment_μB": 0, "highest_filled_orbital": {"eV": -0.14, "percent_on_the_guest": 0}, "lowest_empty_orbital": {"eV": 2.1, "percent_on_the_guest": 5}}, "-1": {"no_atom_moved_in_this_functional": true, "nearest_atoms_Å": {"Mg": [1.95], "Zn": [2.33, 2.35, 2.36]}, "largest_move_of_a_host_atom_Å": 0.38, "the_cell's_moment_μB": 0, "highest_filled_orbital": {"eV": -0.06, "percent_on_the_guest": 0}, "lowest_empty_orbital": {"eV": 2.85, "percent_on_the_guest": 0}}}}, "HSE06": {"moments_and_shares": "Hirshfeld's and Voronoi's, in our DFT code", "by_charge": {"+1": {"nearest_atoms_Å": {"Mg": [1.93], "Zn": [1.99], "Se": [2.56, 3.2]}, "largest_move_of_a_host_atom_Å": 1.44, "the_cell's_moment_μB": 0, "highest_filled_orbital": {"eV": -0.17, "percent_on_the_guest": 0}, "lowest_empty_orbital": {"eV": 2.84, "percent_on_the_guest": 6}}, "-1": {"no_atom_moved_in_this_functional": true, "nearest_atoms_Å": {"Mg": [1.95], "Zn": [2.33, 2.35, 2.36]}, "largest_move_of_a_host_atom_Å": 0.38, "the_cell's_moment_μB": 0, "highest_filled_orbital": {"eV": -0.07, "percent_on_the_guest": 0}, "lowest_empty_orbital": {"eV": 3.42, "percent_on_the_guest": 0}}}}, "DD-RSH-CAM": {"moments_and_shares": "Hirshfeld's and Voronoi's, in our DFT code", "by_charge": {"+1": {"nearest_atoms_Å": {"Mg": [1.89], "Zn": [1.94], "Se": [2.57, 3.24]}, "largest_move_of_a_host_atom_Å": 1.49, "the_cell's_moment_μB": 0, "highest_filled_orbital": {"eV": -0.17, "percent_on_the_guest": 0}, "lowest_empty_orbital": {"eV": 3.29, "percent_on_the_guest": 5}}, "-1": {"nearest_atoms_Å": {"Mg": [1.93], "Zn": [2.31, 2.33, 2.34]}, "largest_move_of_a_host_atom_Å": 0.4, "the_cell's_moment_μB": 0, "highest_filled_orbital": {"eV": -0.07, "percent_on_the_guest": 0}, "lowest_empty_orbital": {"eV": 4.11, "percent_on_the_guest": 0}}}}}, "structure": {"host": {"relaxed_in": "r²SCAN", "relaxed_by": "our DFT code", "cell": {"a": 11.404}, "sites": [["Mg", "4a", 0, 0, 0], ["Zn", "4b", 0.5, 0.5, 0.5], ["Zn", "24g", 0.0001, 0.25, 0.25], ["Se", "16e", 0.128, 0.128, 0.128], ["Se", "16e", 0.6251, 0.6251, 0.6251]], "starting_structure": "an ordered model of a disordered alloy, made by putting other elements into a structure from the Materials Project or the Crystallography Open Database and relaxing it with the learned potential PET-OMat"}, "defect_in_r²SCAN": {"supercell_vectors_Å": [[0.0, 11.404, 0.0], [-11.404, 0.0, 0.0], [0.0, 0.0, 11.404]], "the_16_nearest_atoms_from_the_guest_by_charge_Å": {"+1": [["Mg", -0.22, -1.57, -1.12], ["Zn", -0.58, 1.15, 1.52], ["Se", 2.21, -1.23, -0.07], ["Se", -1.85, 2.59, 0.06], ["Se", -1.75, -0.34, -2.75], ["Zn", 2.82, 0.94, -1.43], ["Se", -1.76, -0.41, 2.95], ["Zn", -3.17, 1.08, -1.37], ["Se", -1.72, -3.22, 0.12], ["Se", 1.16, 2.34, -2.64], ["Zn", 2.56, -1.79, 2.21], ["Se", 1.13, 2.35, 2.8], ["Zn", -3.16, -1.82, 1.49], ["Zn", -0.28, 3.88, -1.32], ["Zn", -0.32, 1.04, -4.15], ["Se", 1.02, -3.19, -2.83]], "-1": [["Mg", 1.13, -1.12, -1.13], ["Zn", -1.37, -1.28, 1.38], ["Zn", -1.39, 1.39, -1.29], ["Zn", 1.29, 1.4, 1.39], ["Se", -0.1, -2.97, 0.11], ["Se", -0.11, 0.13, -2.97], ["Se", 2.97, 0.13, 0.12], ["Se", -2.99, 0.08, 0.07], ["Se", -0.07, 0.08, 3.0], ["Se", -0.07, 3.0, 0.07], ["Se", 2.69, -2.68, -2.69], ["Zn", -1.52, -1.35, -4.26], ["Zn", -1.52, -4.25, -1.37], ["Zn", 1.37, -4.25, 1.52], ["Zn", 4.26, -1.35, 1.52], ["Zn", 1.37, 1.53, -4.26]]}}}, "notes": {"on all the methods": ["Charges from +1 to −1 were calculated, in a supercell of 64 atoms whose images lie 11.4 Å apart. There, at one mean-value k-point, away from Γ, VASP relaxed 75 defect structures with PBEsol, and then, with r²SCAN, the best at each charge that the defect held. A relaxation stops, often at its first step in the second functional, once it is predicted to gain under 4 meV more in the first or 8 meV in the second (16 after its first step), and that gain is counted. One that runs out of steps may have up to 50 meV left. The size correction (after Kumagai and Oba) uses a static permittivity of 9.2. Of the structures in PBEsol, 48 began from random places, at charges of +1 and −1, and one of these came to no usable end. An earlier best structure at each such charge was also relaxed further in PBEsol, towards a tolerance of 0.2 meV. Where PBEsol left other forms near the best there, the lowest few were relaxed in r²SCAN too. Last, two in PBEsol began from the best structure of a nearby charge. That stage found no clearly lower state that is counted. Since the first supercell's size can decide between close structures, three more of them, at charges of +1 and −1, were relaxed in r²SCAN in a larger one too. No clearly lower state came of that.", "Only its likeliest places and some random ones were calculated, so a lower one may have been missed.", "A guest that takes a host atom's site, and leaves that atom between the others, can count as this defect too, but the search often misses such forms. The values aren't compared with those of the two as separate defects, which may cost less.", "Only the nearest neighbours are listed, so longer bonds may be left out.", "Every value leaves out spin–orbit coupling, which in r²SCAN narrows the host's gap by 0.12 eV (6%).", "The host was relaxed with its symmetry kept. On a coarser k-mesh that both codes took, VASP's gap with the supercell's PAW files differs from our DFT code's in HSE06 by −0.019 eV (−0.7%), and in DD-RSH-CAM by −0.023 eV (−0.7%).", "DD-RSH-CAM's share of exact exchange comes from the electronic permittivity in r²SCAN, and wasn't made self-consistent. Fitted to the screening in the random-phase approximation on r²SCAN's bands, its inverse range is 1.22 Å⁻¹.", "The search can still miss a lower structure. In 91 settled defects of a random sample, twelve further random starting structures at each charge that they held lowered the least energy at some Fermi level by over 0.1 eV in 11, in r²SCAN's first supercell. The median of those falls was 0.4 eV (17% of the gap), and the largest 1.9 eV. Counting unstable charges too, 27 of 424 states fell by over 0.1 eV. This record's search had one more round than was tested there, and how often that still misses a structure wasn't measured.", "To scale any error here, 0.1 eV is 4% of this crystal's gap in HSE06. The tests and other runs of ours that the methods' notes cite mostly used earlier builds of the programs."], "on r²SCAN": ["Aligned by the mean electrostatic potential, HSE06's valence-band top lies 0.34 eV below r²SCAN's, and its conduction-band bottom 0.20 eV above r²SCAN's, whose gap is 1.95 eV with the supercell's settings. Unless it is said below, a deep level stays put while those edges move, so its depth changes by that edge's shift.", "With r²SCAN, VASP also relaxed the states that are stable or nearly so in a larger supercell, of 128 atoms whose images lie 16.1 Å apart, and corrected them likewise. That changed their energies by +0.02 eV at +1 and +0.04 eV at −1. The results include those changes, while the structures are the first cell's. Any other charge takes the change of the nearest one that was repeated. Counting from the valence-band top, the first cell alone gave (+1/−1) at 0.47 eV.", "The level (+1/−1) takes more than one electron at once (negative U), and there the charge 0 lies 0.36 eV higher by a hydrogen-like estimate.", "At a charge of −1, it has 1 Mg at 1.95 Å and 3 Zn at 2.33 to 2.36 Å. At a charge of +1, it has 1 Mg at 1.94 Å and 1 Zn at 1.99 Å, and one Se atom has moved 1.4 Å away from it, and two Se have formed a bond of 2.41 Å.", "These energies put the crystal 8 meV per atom above its competing phases of other formulas, which is within the functional's error, so it is taken as level with them, which narrows the chemical potentials' range or fixes them. From its element at 0 K, whatever else that would form, it costs 4.31 eV less.", "F₂ is taken as no richer than at 1000 K and 1 bar, and all else is at 0 K.", "HSE06 often makes so wide a gap too narrow, by a few tenths of an eV or, in the widest, by over 2 eV, so levels may lie further from one edge or both than is given, and one just inside the true gap may be missed. The edges' error also passes into the formation energies of charged states, and of those with a shallow or localised carrier.", "The chemical potentials rest on energies at 0 K in r²SCAN, by our DFT code, of the elements, the host and any competing phases, each relaxed within its symmetry and searched for lower magnetic states in small cells. Those phases were picked from lists of known and predicted crystals by earlier calculations and learned potentials' estimates, so one may have been missed. Unmeasured cells that seem to be only the host with a little of the guest weren't counted."], "on HSE06": ["Our DFT code then relaxed the perfect cell and two of the defect's structures in HSE06, on the same lattice. The perfect cell's atoms hardly moved. The valence-band top and the gap of 2.50 eV are HSE06's by our DFT code for the crystal's own cell, whose atoms were relaxed likewise, but on a k-mesh and with its symmetry kept. That hardly changed the gap.", "At each structure's end our DFT code searched for a lower electronic state, with the net spin free. The atoms were held in that search, so it can miss a state that is lower only once they have moved. For the states that count it found none more than 0.03 eV lower.", "With r²SCAN, VASP also relaxed the states that are stable or nearly so in a larger supercell, of 128 atoms whose images lie 16.1 Å apart, and corrected them likewise. That changed their energies by +0.02 eV at +1 and +0.04 eV at −1. HSE06 wasn't run in that cell, and its energies at those charges are given the same changes. Any other charge takes the change of the nearest one that was repeated.", "As the Fermi level rises through the gap, the defect's charge goes from +1 to −1. (+1/−1) lies 0.59 eV above the valence-band top and 1.90 eV below the conduction-band bottom. It takes more than one electron at once (negative U), and there the charge 0 lies 0.46 eV higher by a hydrogen-like estimate.", "Counting from the valence-band top, the study from r²SCAN's energies, in the same gap, has (+1/−1) at 0.49 eV.", "At a charge of −1, it has 1 Mg at 1.95 Å and 3 Zn at 2.33 to 2.36 Å. At a charge of +1, it has 1 Mg at 1.93 Å and 1 Zn at 1.99 Å, and one Se atom has moved 1.4 Å away from it, and two Se have formed a bond of 2.39 Å.", "The defect's own relaxation in HSE06 gained 0.03 eV at +1 and 0.00 eV at −1.", "HSE06 often makes so wide a gap too narrow, by a few tenths of an eV or, in the widest, by over 2 eV, so levels may lie further from one edge or both than is given, and one just inside the true gap may be missed."], "on DD-RSH-CAM": ["Our DFT code then relaxed the perfect cell and two of the defect's structures in DD-RSH-CAM, on the same lattice. The perfect cell's atoms moved by up to 0.01 Å, which gained 0.01 eV, and the defect's structures were given the same moves beforehand. The valence-band top and the gap of 3.20 eV are DD-RSH-CAM's by our DFT code for the crystal's own cell, whose atoms were relaxed likewise, but on a k-mesh and with its symmetry kept. That hardly changed the gap. DD-RSH-CAM's share of exact exchange falls from 100% at short range to 16% at long range, which is the inverse of the crystal's electronic permittivity, and is half way between at 0.4 Å.", "At each structure's end our DFT code searched for a lower electronic state, with the net spin free. The atoms were held in that search, so it can miss a state that is lower only once they have moved. For the states that count it found none more than 0.03 eV lower.", "With r²SCAN, VASP also relaxed the states that are stable or nearly so in a larger supercell, of 128 atoms whose images lie 16.1 Å apart, and corrected them likewise. That changed their energies by +0.02 eV at +1 and +0.04 eV at −1. DD-RSH-CAM wasn't run in that cell, and its energies at those charges are given the same changes. Any other charge takes the change of the nearest one that was repeated.", "As the Fermi level rises through the gap, the defect's charge goes from +1 to −1. (+1/−1) lies 0.86 eV above the valence-band top and 2.34 eV below the conduction-band bottom. It takes more than one electron at once (negative U), and there the charge 0 lies 0.73 eV higher by a hydrogen-like estimate.", "Counting from the valence-band top, the study from r²SCAN's energies, in HSE06's gap of 2.5 eV, has (+1/−1) at 0.49 eV. That puts (+1/−1) 2.01 eV below HSE06's conduction-band bottom.", "At a charge of −1, it has 1 Mg at 1.93 Å and 3 Zn at 2.31 to 2.34 Å. At a charge of +1, it has 1 Mg at 1.89 Å and 1 Zn at 1.94 Å, and one Se atom has moved 1.5 Å away from it, and two Se have formed a bond of 2.38 Å.", "The defect's own relaxation in DD-RSH-CAM gained 0.08 eV at +1 and 0.02 eV at −1."]}, "run_times": ["HSE06 single point, with a search for lower states, in our DFT code (64 atoms): 937 s on 8 vCPUs (Intel Xeon).", "HSE06 relaxation, with a search for lower states, in our DFT code, 3 runs (64 to 65 atoms): 233 to 1,623 s each on 8 vCPUs (AMD EPYC, Intel Xeon).", "HSE06 band edges of the host in our DFT code, 2 runs (16 atoms): 49 to 53 s each on 16 vCPUs (AMD EPYC).", "HSE06 relaxation of the host's own cell in our DFT code (16 atoms): 105 s on 8 vCPUs (Intel Xeon).", "DD-RSH-CAM single point, with a search for lower states, in our DFT code (64 atoms): 682 s on 8 vCPUs (AMD EPYC).", "DD-RSH-CAM relaxation, with a search for lower states, in our DFT code, 3 runs (64 to 65 atoms): 843 to 3,038 s each on 8 vCPUs (Intel Xeon).", "DD-RSH-CAM band edges of the host in our DFT code, 2 runs (16 atoms): 158 to 163 s each on 16 vCPUs (Intel Xeon).", "DD-RSH-CAM relaxation of the host's own cell in our DFT code (16 atoms): 224 s on 8 vCPUs (Intel Xeon).", "HSE06 single point of a reference in our DFT code (2 atoms): 5 s on 8 vCPUs (AMD EPYC).", "r²SCAN single point, with a search for lower states, in our DFT code, 3 runs (64 to 65 atoms): 87 to 193 s each on 8 vCPUs (Intel Xeon).", "r²SCAN single point of a reference in our DFT code (2 atoms): 5 s on 8 vCPUs (AMD EPYC)."]}